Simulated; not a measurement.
{"material": "amorphous Hf₇₈Mg₂₂ oxide", "nominal_atomic_percent": {"Hf": 28.06, "Mg": 7.91, "O": 64.03}, "how_its_cells_were_made": "The learned potential PET-MAD-S 1.6 cooled 6 melts of about 100 atoms (starting temperature 4200 to 4400 K) at 93 to 280 K/ps, with its pressure corrected to DFT's, to 45% of their starting temperature, and then to 300 K in a few ps. VASP, in r²SCAN+rVV10 without spin, then relaxed each glass's atoms and volume at 0 K. Springs kept the hot anions from pairing. So fast a quench leaves more disorder than a real glass has, and the composition may really crystallise or unmix.", "cell": "Number 1 of 6. One cell's values scatter about the glass's.", "atoms_in_the_cell": {"Hf": 28, "Mg": 8, "O": 64}, "structure": {"method": "A learned potential's quench, last relaxed in r²SCAN+rVV10 by our DFT code.", "cubic_cell_side_angstrom": 10.534, "positions_angstrom": {"Hf": [[3.44, 9.59, 10.17], [8.31, 8.71, 2.64], [3.1, 4.02, 2.94], [5.64, 6.54, 2.31], [6.57, 7.4, 7.22], [10.26, 5.83, 2.61], [0.06, 2.6, 2.47], [5.68, 4.04, 5.21], [8.0, 3.48, 7.94], [3.04, 4.24, 8.12], [6.93, 9.4, 9.95], [0.29, 4.16, 5.45], [0.75, 10.21, 1.47], [10.34, 6.42, 7.59], [5.57, 1.32, 2.14], [10.34, 0.57, 5.37], [2.61, 7.37, 1.84], [3.69, 6.85, 5.46], [9.09, 9.48, 7.75], [1.83, 9.54, 7.3], [6.83, 0.98, 5.22], [2.81, 2.12, 0.34], [0.79, 8.37, 4.37], [7.72, 6.44, 10.28], [3.25, 1.78, 6.06], [5.65, 3.79, 10.2], [8.32, 1.7, 0.3], [0.48, 4.5, 10.23]], "Mg": [[5.62, 8.9, 4.16], [0.36, 1.5, 9.17], [3.0, 0.35, 3.46], [5.16, 1.19, 8.25], [10.39, 7.75, 10.41], [7.68, 3.66, 2.81], [8.08, 6.3, 4.83], [4.08, 6.89, 9.18]], "O": [[7.03, 4.88, 8.94], [8.56, 0.15, 9.4], [4.97, 0.11, 3.62], [3.83, 5.0, 4.64], [1.9, 0.35, 5.31], [9.41, 2.94, 9.35], [2.36, 8.3, 5.73], [9.6, 9.24, 1.15], [1.11, 4.21, 3.52], [3.04, 0.58, 7.7], [9.56, 5.81, 9.48], [3.03, 8.51, 8.54], [1.76, 3.61, 1.23], [6.77, 2.29, 9.1], [9.51, 4.49, 6.96], [10.27, 10.07, 3.58], [1.79, 3.25, 6.48], [10.35, 1.42, 0.65], [5.23, 8.06, 5.91], [6.94, 7.45, 3.61], [1.65, 3.03, 9.32], [0.3, 8.28, 8.37], [6.85, 8.11, 1.1], [1.01, 6.17, 0.88], [6.37, 2.41, 3.85], [4.12, 7.89, 0.54], [8.72, 1.97, 2.4], [1.37, 5.45, 8.56], [8.9, 6.72, 1.42], [3.74, 5.63, 1.97], [1.46, 6.73, 3.4], [3.56, 2.37, 4.13], [2.05, 9.19, 2.89], [7.41, 9.98, 3.96], [4.17, 2.5, 9.42], [4.22, 7.62, 3.44], [6.94, 0.27, 1.01], [9.55, 7.49, 3.79], [9.12, 4.8, 4.01], [8.54, 0.52, 6.28], [6.82, 2.9, 1.1], [0.23, 0.41, 7.57], [7.07, 9.31, 7.65], [4.34, 2.98, 1.55], [1.85, 0.41, 10.19], [7.14, 2.87, 6.22], [1.68, 1.33, 2.37], [9.75, 4.18, 1.38], [0.72, 6.11, 5.83], [3.96, 0.48, 1.17], [8.57, 7.27, 6.77], [8.52, 8.12, 9.43], [3.77, 6.04, 7.28], [1.61, 8.63, 0.49], [5.2, 10.17, 9.41], [6.56, 5.61, 6.05], [10.27, 2.36, 4.58], [6.28, 5.44, 0.76], [6.23, 4.94, 3.42], [5.19, 0.89, 6.26], [10.43, 9.08, 6.04], [6.05, 7.36, 9.14], [4.4, 3.36, 6.81], [4.06, 5.0, 9.67]]}}, "density": {"method": "The volume that VASP's r²SCAN+rVV10 gave after the learned potential's quench.", "known_error": "It was 4% from the measured density (root mean square) in 45 oxide glasses and dense films.", "g_per_cm3": 8.83}, "thermal_conductivity": {"method": "Calculated by the harmonic theory of Allen and Feldman, in r²SCAN+rVV10 without spin, by our plane-wave PAW DFT code. That relaxed the cell's atoms again at its volume, to 0.003 eV/Å, and found its force constants by perturbation theory, at 500 eV and Γ. They were interpolated to 4×4×4 wavevectors, with the long-ranged forces of the Born charges. A mode's diffusivity sums its couplings to the others by the heat flux, and we gave that sum's delta function a Gaussian's standard deviation of 1.2 meV, which is four spacings of the lower half of the modes. The modes have Bose–Einstein statistics, and the structure is frozen at every temperature. Anharmonicity, the long free paths of sound waves, any electrons' heat and a film's interfaces are left out.", "known_error": "It usually reads low, and it failed its check on films. For about 55 bulk oxide glasses at room temperature, it gave a median 0.8 of the measured value, and 0.65 to 1.1 for eight in ten. About a quarter of those were measured as diffusivities, which we multiplied by our own heat capacities. For 19 oxide and nitride films the median was 0.8 too, but that range was 0.5 to 1.6, and it predicted the changes between one laboratory's films no better than assuming none. In–Zn and In–Ga–Zn oxides read 0.45 to 0.75, and no oxide of Hf or Zr could be checked. Other temperatures are nearly unchecked, and the cold values can be much lower still, as Si₃N₄'s was at 100 K.", "at_300_k_w_per_m_k": 0.871, "along_x_y_and_z_at_300_k_w_per_m_k": [0.873, 0.906, 0.834], "by_temperature_w_per_m_k": {"100 K": 0.404, "150 K": 0.572, "200 K": 0.704, "250 K": 0.801, "300 K": 0.871, "400 K": 0.958, "500 K": 1.01, "600 K": 1.04}}, "dielectric_response": {"method": "Perturbation theory in r²SCAN+rVV10 by our DFT code, on a shifted 2×2×2 mesh, with the ions' part from the harmonic modes at Γ. One soft mode can dominate that part in a cell.", "known_error": "These weren't themselves checked against measurements. In 356 oxide cells both constants were a median 2% above those of a method in VASP, whose static constant erred by about 25% against measured oxides. That one was 1.6 to 1.8 times too high for five of nine films with much La or Zr, and only 0.4 to 0.6 of the four highest measured constants, those of Nb₂O₅, SrTa₂O₆, LaLuO₃ and a bismuth borate.", "electronic_dielectric_constant": 4.24, "static_dielectric_constant": 18.2, "mean_born_charges_e": {"Hf": 4.91, "Mg": 2.19, "O": -2.42}}, "notes_on_the_results": {"remarks": ["2 of the 6 melts showed Bragg peaks at first, and ended amorphous only when cooled again, faster."]}, "run_times": ["r²SCAN+rVV10 relaxation, perturbation theory with a field and Allen–Feldman sums in our DFT code (100 atoms): 751 s on 16 vCPUs (AMD EPYC)."]}